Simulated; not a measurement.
{"formula": "FeF6", "space_group": "C2/c", "property": "magnetic ground state among collinear orders", "method": {"name": "r²SCAN+U+rVV10 (U = 2.5 eV on Fe)", "program": "dft", "known_error": "On oxides and halides with a U in our tests, it told rightly whether a magnet has a net moment or is an antiferromagnet in 158 of 184, missed measured ordered moments by 0.3 μB on average, and gave an order to 10 of 11 that really have none. Its competing phases and elements may have used one too. Put on one zero, their energies agreed within 0.13 meV per atom in nine of ten, but about one magnetic run in fifty ended in another state."}, "notes": ["The moments are spins alone, and a site's is that within a sphere whose radius is about 0.4 of its atom's shortest bond.", "A label such as F2 counts that element's sites, in the structure's order.", "In our tests on five chlorides and bromides, the gap in r²SCAN with a U was up to 1.5 eV too narrow. We have tested no fluoride, whose gap may be several eV too narrow."], "caution": "Some of these results are doubtful; see the notes after them.", "values": {"magnetic_order": "ferromagnetic", "kind_of_order_is_decided_in_this_method": false, "net_moment_μB_per_formula_unit": 4.0, "magnetisation_T": 0.49, "site_moments_μB": {"Fe": 3.19, "F2": 0.11, "F3": 0.07}, "list_of_orders": [{"order": "spins opposed in none of the Fe–Fe pairs at 3.00 Å, none at 4.89 Å and all at 6.81 Å", "energy_meV_per_magnetic_atom": 0.0}, {"order": "spins opposed in none of the Fe–Fe pairs at 3.00 Å, none at 4.89 Å and half at 6.81 Å", "energy_meV_per_magnetic_atom": 0.0}, {"order": "parallel spins", "energy_meV_per_magnetic_atom": 0}, {"order": "spins opposed in none of the Fe–Fe pairs at 3.00 Å, all at 4.89 Å and all at 6.81 Å", "energy_meV_per_magnetic_atom": 0.0}, {"order": "spins opposed in all of the Fe–Fe pairs at 3.00 Å, half at 4.89 Å and all at 6.81 Å", "energy_meV_per_magnetic_atom": 24}]}, "structure": {"cell": {"a": 2.997, "b": 9.318, "c": 13.974, "beta": 102.87}, "sites": [["Fe", "4c", 0.25, 0.25, 0], ["F", "8f", 0.0478, 0.0457, 0.7033], ["F", "8f", 0.2382, 0.372, 0.4635], ["F", "8f", 0.1286, 0.3248, 0.8855]], "relaxed_in": "r²SCAN+U+rVV10 (U = 2.5 eV on Fe)", "starting_structure": "a calculated one from the Materials Project"}, "ground_state": {"method": "r²SCAN+U+rVV10", "program": "dft", "energy_above_hull_meV_per_atom": 59}, "notes_on_the_results": {"notes": ["By their coarse meshes of k-points, the list's energies can be several meV off.", "The magnetic order is undecided, since the lowest states are too close to rank with confidence. One of them has opposed spins and no net moment, and the values are for another.", "This is the lowest state found from 19 collinear starts. The list's distances and energies, per Fe, are from rougher runs with fewer k-points, on the structure relaxed from parallel spins. With the full k-points, and relaxed only where that promised a gain, the best other state lies within 0.1 meV per Fe of it. In the rougher runs, an opposed order at 0.0 meV per Fe has a gap in r²SCAN+U+rVV10 that is 0.05 eV wider than parallel spins'. The list leaves out further states, from +0.1 up.", "The electrons with a U may settle in several states, and this is the lowest that a search found in this cell."]}}